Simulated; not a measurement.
{"fragment": "SiH2Cl2", "formula": "SiH2Cl2", "covered_by": "F*, 8 in the cell, or 5.1 a nm²", "face": "PtSi(011)", "about": "Part of a network of reactions for the thermal atomic layer deposition of PtSi on itself. The slab was cut from the crystal at rev-vdW-DF2's lattice (a = 5.657, b = 3.626, c = 5.967 Å), and is 8.2 Å thick, with its lowest 50% of atoms held and Si outermost. In rev-vdW-DF2 it had the lowest surface energy of 37 endings of 9 low-index faces that aren't polar, each in its smallest cell, at chemical potentials midway between those of the film's equilibria with its two neighbouring solids. In rev-vdW-DF2's tests of this slab with Cl, CO and an adatom, a finer k-mesh than the energies' moved an energy of adsorption by up to 0.02 eV (1.4%), and more held layers by 0.11 eV (9.7%), where the percentages are of those energies' mean size.", "method": "Plane-wave PAW DFT in our DFT code. rev-vdW-DF2 made the structures and vibrations, from starts that learned potentials proposed, and r²SCAN+rVV10, optB88-vdW and RPBE are single points on those structures. optB88-vdW is close kin to rev-vdW-DF2, so their agreement shows little. RPBE has no dispersion, so it binds large fragments too weakly, to the slab and to each other. A star marks what is adsorbed. Energies are electronic, with no zero-point energy unless they say so. PET-MAD ran with D3 dispersion. The slab is Pt48Si48, with its lowest 48 atoms held, in a cell of 1.58 nm² by 25 Å, with a dipole correction. Its k-mesh is 2×2 shifted for structures and 2×2 shifted for energies, which are extrapolated from a Gaussian smearing of 0.2 eV. Each energy had a search for lower electronic states. rev-vdW-DF2's also tested for a magnet, and the other methods have spin only where it found one. In a bond or a structure the slab's atoms are marked (s) and the layer's (l), and z is from the slab's highest atom under the layer alone. Atoms count as bonded within 1.22 times the sum of their covalent radii plus 0.1 Å, and hollows of different stacking aren't told apart. Wavenumbers are with the slab held still, so by the reduced mass the stretch of a bond to one of its atoms is too low, by up to about half where that atom is much the lighter. The layer is held still too, so the stretch of a heavy atom's bond to one of its light atoms can be several times too low. The layer's copies are spectators, and whatever the equation names is added to them. Every structure has that same count, which stay whole on the slab but are arranged anew, and its energy is taken against the layer alone, as its own search arranged it, which needn't be the lowest way. What is added can squeeze the spectators into the rest of a small cell, which can cost more than on a wide face at this coverage. Only a metal atom that is added, bare or in a complex, may bond to spectators, and not if one of its ligands is their like. Any other bond to one counts as another species, and so as another step. Whether such a layer would form, or last at a process's temperature, isn't tested here.", "the_layer_alone_in_rev-vdW-DF2": {"copies_by_their_bonds": {"F to 1 Si": 8}}, "known_errors": ["Against 9 binding energies of H, O and small molecules on Ru, Rh and Ir, derived from measurements, the mean absolute error was 0.33 eV (29% of the mean size) in rev-vdW-DF2, 0.49 (43%) in r²SCAN+rVV10, 0.33 (29%) in optB88-vdW and 0.29 (25%) in RPBE. In rev-vdW-DF2, all of them were too strong. RPBE's error is mostly that of NH₃ and two alkanes, which it binds too weakly or not at all. In rev-vdW-DF2, 7 differences between them of over 0.2 eV (0.61 on average) were 25% off, and 100% had the right sign. So rev-vdW-DF2 missed our pass mark (0.2 eV and 25%, with differences under 50% off and 85% right in sign). Trends between faces are barely tested. No measured case had a halogen, a precursor or a large ligand, or was on Mo or a compound.", "That check is of clean faces. Among spectators only two values were checked, water's binding among O on Ru and CO's barrier to burning among O on Rh (with 0.44 of a layer, against the measured 0.5), and the mean absolute error was 0.18 eV (20% of the mean size) in rev-vdW-DF2, 0.33 (37%) in r²SCAN+rVV10, 0.18 (21%) in optB88-vdW and 0.27 (30%) in RPBE. These are too few for a pass.", "A lower arrangement may exist. A fragment that is no step's reactant has seldom had such a start.", "Of 161 random states and tops on covered faces, a search twice as long from another seed found one lower by over 0.1 eV for 29 (18%), by 1.12 eV at most, and only a higher one for 25. It found one for 1 of the 2 that had none.", "In 14 random cases with no spin in the narrower cells, VASP's r²SCAN+rVV10 gave the saddles' heights over their two ends within 0.008 eV of this program's on average (1.0% of their mean size), and 0.04 eV at worst."], "search": "The learned potential PET-MAD relaxed 56 starts, and then 32 changes to the lowest. The starts brought the free molecule down onto the layer or into a hole in it, or took its poses from the clean face, so a lower form may lie behind a barrier. Some were set aside, as one of the slab's atoms left its site (23 starts); a spectator rose out of contact with the slab (2 starts). Another learned potential relaxed the lowest again. DFT relaxed 5 of the proposed structures.", "reaction": "SiH2Cl2(g) → SiH2Cl2*", "its_energy_eV": {"covered": {"rev-vdW-DF2": -0.34, "r²SCAN+rVV10": -0.42, "optB88-vdW": -0.47, "RPBE": 0.27, "range": "0.74 eV, 197% of their mean size (0.13 eV without RPBE)", "signs": "differ, but only by RPBE's"}, "clean": {"rev-vdW-DF2": -0.36, "r²SCAN+rVV10": -0.4, "optB88-vdW": -0.46, "RPBE": 0.22}}, "rise_from_the_clean_face_eV": {"rev-vdW-DF2": 0.01, "r²SCAN+rVV10": -0.02, "optB88-vdW": -0.01, "RPBE": 0.05, "range": "0.07 eV, of values near zero (0.03 eV without RPBE)", "signs": "too near zero to tell"}, "in_rev-vdW-DF2": {"bonded": "it lies clear of the slab", "bonded_on_the_clean_face": "no bond to the slab", "bonds_to_the_slab_Å": "none, and the nearest contact is 3.34 Å", "own_bonds_Å": {"Cl1–Si2": 2.07, "Si2–H3": 1.48, "Si2–H4": 1.49, "Si2–Cl5": 2.05}, "bader_charge_e": 0.03, "bader_charges_e": {"Cl1": -0.73, "Si2": 2.75, "H3": -0.62, "H4": -0.64, "Cl5": -0.73}, "work_function_eV": {"the_layer_alone": 6.17, "with_it": 6.09}, "wavenumbers_cm-1": "24 33 40 50 66 93 179 494 553 577 702 839 913 2168 2222", "to_the_nearest_spectators_Å": ["Si2–F(l) 3.08", "Cl1–F(l) 3.13", "Cl1–F(l) 3.39"], "structure_Å": "Cl1 0.00 0.00 2.67; Si2 -0.69 -1.85 3.28; H3 0.35 -2.47 4.14; H4 -1.00 -2.64 2.06; Cl5 -2.41 -1.61 4.36; F(l) 1.81 -2.46 1.59; F(l) -0.12 2.93 1.58; F(l) -3.15 0.59 1.57"}, "run_times": ["a search for a fragment's layers with the learned potential PET-MAD (120 atoms): 4,439 s on 16 vCPUs (AMD EPYC).", "anneals by molecular dynamics, and relaxations with a learned potential, and not DFT (104 atoms): 102 s on one shared H100.", "relaxations with a learned potential, and not DFT, 2 runs (104 to 109 atoms): 1 s each on one shared H100.", "rev-vdW-DF2 relaxation of a slab in our DFT code, 7 runs (104 to 109 atoms): 104 to 635 s each on 16 vCPUs (AMD EPYC, Intel Xeon).", "rev-vdW-DF2 single point on a slab in our DFT code, with a search for lower electronic states, 3 runs (104 to 109 atoms): 52 to 448 s each on 16 vCPUs (AMD EPYC, Intel Xeon).", "a search for a fragment's poses with the learned potential PET-MAD (101 atoms): 426 s on 16 vCPUs (Intel Xeon).", "a search for a fragment's poses among spectators with the learned potential PET-MAD (109 atoms): 405 s on 16 vCPUs (AMD EPYC).", "r²SCAN+rVV10 single point on a slab in our DFT code, with a search for lower electronic states, 2 runs (104 to 109 atoms): 228 to 635 s each on 16 vCPUs (AMD EPYC, Intel Xeon).", "optB88-vdW single point on a slab in our DFT code, with a search for lower electronic states, 2 runs (104 to 109 atoms): 65 to 100 s each on 16 vCPUs (AMD EPYC, Intel Xeon).", "RPBE single point on a slab in our DFT code, with a search for lower electronic states, 2 runs (104 to 109 atoms): 36 to 134 s each on 16 vCPUs (AMD EPYC, Intel Xeon).", "rev-vdW-DF2 force constants of an adsorbate by finite differences in our DFT code (109 atoms): 840 s on 16 vCPUs (Intel Xeon)."]}